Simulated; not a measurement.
{"formula": "ScInS2", "space_group": "R-3m", "property": "point defect", "of": {"defect": "In vacancy"}, "method": {"name": "HSE06 supercell at one k-point, with the atoms held where r²SCAN left them after a search in PBEsol, and corrected for its size", "program": "VASP 6.6.1, with our DFT code for the band gap and the permittivities, and pydefect 0.10.1 for the correction"}, "notes": ["Charges from +1 to −1 were calculated, in a supercell of 48 atoms whose images lie 10.8 Å apart. There, at one mean-value k-point, away from Γ, VASP relaxed six defect structures with PBEsol, and then, with r²SCAN, the best at each charge that the defect held. A relaxation stops, often at its first step in the second functional, once it is predicted to gain under 4 meV more in the first or 8 meV in the second, and that gain is counted. One that runs out of steps may have up to 50 meV left. The size correction (after Kumagai and Oba) uses a static permittivity of 44 to 119 by axis.", "A shallow level's depth isn't the hybrid's own, since the model takes its mass and permittivity from the study in r²SCAN."], "caution": "Some of these results are doubtful; see the notes after them.", "values": {"host_band_gap_eV": 0.83, "stable_charges": [0, -1], "transition_levels": [{"charges": "0/-1", "above_valence_band_eV": 0.0, "below_conduction_band_eV": 0.83, "kind": "shallow acceptor"}]}, "structure": {"cell": {"a": 3.753, "c": 22.289}, "sites": [["Sc", "3a", 0, 0, 0], ["In", "3b", 0, 0, 0.5], ["S", "6c", 0, 0, 0.2691]], "relaxed_in": "r²SCAN", "starting_structure": "a calculated one from the Alexandria database"}, "ground_state": {"method": "r²SCAN", "program": "our DFT code", "energy_above_hull_meV_per_atom": 49, "magnetic_order": "none"}, "notes_on_the_results": {"notes": ["VASP then ran HSE06 on two of the defect's structures and on the perfect cell, with the atoms held. Those are the states that were stable in r²SCAN or might become so, and the hybrid hasn't tested any other charge. The valence-band top is the perfect cell's highest level, moved by r²SCAN's step from its k-point to the true top, and the gap of 0.8 eV is HSE06's by our DFT code.", "As the Fermi level rises through the gap, the defect's charge goes from 0 to −1. (0/−1) is shallow: no deeper state of its hole was found, and a hydrogen-like model with a calculated band mass of 0.31 free-electron masses binds it by under 0.01 eV. No positive state was found to be stable in the gap.", "Counting from the valence-band top, the study from r²SCAN's energies, in the same gap, has (0/−1) shallow, under 0.01 eV from the valence-band top by a hydrogen-like model.", "At a charge of −1, its 6 nearest S (at first 3.15 Å away) move by under 0.05 Å on average, and its 6 nearest In (at first 3.75 Å away) move about 0.1 Å inwards.", "In HSE06 some of the charge is in a band at a charge of 0, so that state is left out.", "These further numbers aren't settled. A state at a charge of 0 isn't counted, since some of the charge is in a band. If it is counted, then by HSE06's own states, at 0 and −1, (0/−1) lies 0.42 eV inside the valence band. The energy of so spread a hole depends on the cell. At its one k-point, the perfect crystal's highest filled level lies 0.56 eV below the valence-band top, and the hole gains up to 0.12 eV by exchange with itself.", "The remaining notes are on the crystal's structure and ground state.", "Another structure of this formula, one built by analogy with a form of TlScS₂, in space group P6_3/mmc, lies 7 meV per atom below the crystal.", "At its size, the gap in r²SCAN is typically 20 to 40% too narrow, by our tests, and can be under half the real one."], "on_the_method": {"known_error": "This sort of defect wasn't checked systematically, but donors' levels deeper than 0.1 eV were 0.3 eV from measured ones on average, and anion vacancies' 0.5 eV."}}, "run_times": {"this_property": ["Our DFT code, r²SCAN single point, 2 runs (4 atoms): 4 s (100 k-points) and 4 s (400 k-points) on 4 vCPUs (Intel Xeon).", "Our DFT code, HSE06 single point with band energies (4 atoms, 196 k-points, bands at 2 k-points): 23 s on 16 vCPUs (Intel Xeon).", "Our DFT code, r²SCAN single point with band energies (4 atoms, 256 k-points, bands at 4 k-points): 4 s on 4 vCPUs (Intel Xeon).", "Our DFT code, r²SCAN DFPT Γ-point phonons, permittivity and Born charges with their ground state (4 atoms, 196 k-points, further k-points of its own for the field's response): 45 s on 4 vCPUs (Intel Xeon).", "Our DFT code, r²SCAN DFPT Γ-point phonons with their ground state (4 atoms, 722 k-points): 26 s on 16 vCPUs (Intel Xeon).", "pydefect, finite-size charge corrections, 6 runs: 2 to 3 s each on 4 vCPUs (AMD EPYC), summing to 16 s.", "Its runs, timed or not, include those on the perfect crystal, and the semilocal search for the defect's structures."]}}